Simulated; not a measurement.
{"formula": "Cs3As2", "space_group": "C2/c", "property": "band gap", "method": {"name": "HSE06, without phonons or spin–orbit coupling", "program": "dft", "known_error": "We have no test on such magnets, and in our tests on 44 magnetic insulators of 3d metals HSE06 missed the measured gap by 0.7 eV on average."}, "notes": ["The least direct gap is taken within one spin.", "HSE06's band edges were sought on its k-mesh, at points where the ground state's bands lie at or near their edges, and where its own levels pointed to a narrower gap. So a place that symmetry doesn't fix is usually taken from those bands, and is only rough.", "Coordinates of k are in the reciprocal axes of the conventional cell."], "caution": "The crystal's structure or ground state is in some doubt; see the notes after the results.", "structure": {"cell": {"a": 9.262, "b": 9.45, "c": 9.452, "beta": 103.75}, "sites": [["Cs", "4e", 0, 0.1685, 0.25], ["Cs", "8f", 0.2098, 0.4575, 0.981], ["As", "8f", 0.0846, 0.2105, 0.6728]], "relaxed_in": "r²SCAN+rVV10", "starting_structure": "a calculated one, made by putting other elements into a structure from the Materials Project or the Crystallography Open Database and relaxing it with the learned potential PET-OMat"}, "values": {"band_gap_eV": 0.25, "gap_type": "indirect", "valence_top_at": "near k = (0.67, 0, 0.33)", "conduction_bottom_at": "zone-boundary point k = (0, 1, 0)", "least_direct_gap_eV": 0.29, "least_direct_gap_at": "zone-boundary point k = (0, 1, 0)", "sizes_of_the_largest_moments_within_atomic_spheres_μB": {"As": 0.15}}, "ground_state": {"method": "r²SCAN+rVV10", "program": "dft", "energy_above_hull_meV_per_atom": 2, "band_gap_eV": 0.0, "magnetic_order": "ferromagnetic", "kind_of_order_is_decided_in_this_method": false}, "notes_on_the_results": {"notes": ["At their nearest, the two edges' k-points lie 0.28 Å⁻¹ apart.", "Both edges belong to the minority spin.", "The remaining notes are on the crystal's structure and ground state.", "DFT often gives a metal weak moments that the real one lacks, so this one's may not be real."]}, "run_times": {"this_property": ["HSE06 single point with band energies, 2 runs (10 atoms, 45 k-points, spin-polarised): 75 s (bands at 5 k-points) and 1.8 min (bands at 14 k-points) on 16 vCPUs (Intel Xeon)."]}}